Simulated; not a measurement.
{"formula": "Cs2RbSeF", "space_group": "P4/mmm", "property": "refractive index and optical absorption", "method": {"name": "r²SCAN+rVV10 by independent particles, moved to HSE06's gap, without excitons, local fields, phonons or spin–orbit coupling", "program": "dft", "known_error": "In our tests on 54 crystals with direct gaps over 1.2 eV, it missed the refractive index measured below the gap by 3% on average, while Abbe numbers were about a quarter too high, and absorption near the edge was often only half the measured."}, "notes": ["The onsets share the error of HSE06's gap. In our tests on 150 semiconductors to which it gave 1 to 4 eV, HSE06 missed the measured gap by 0.3 eV on average, and was up to about 1 eV too narrow in ionic ones.", "The remaining notes are on the crystal's structure and ground state.", "The gap in r²SCAN+rVV10 is typically 20 to 30% too narrow, by our tests."], "values": {"refractive_index_at_long_wavelengths": 1.9, "electronic_permittivity": 3.6, "refractive_index_at_589_nm": 2.0, "refractive_index_at_589_nm_by_polarisation": {"across c": 2.01, "along c": 1.98}, "birefringence_at_long_wavelengths": 0.014, "birefringence_at_589_nm": 0.029, "abbe_number": 11, "onset_of_direct_absorption_at_1_per_μm_eV": 2.92, "onset_above_band_gap_eV": 0.16, "onset_of_direct_absorption_at_10_per_μm_eV": 3.79, "direct_absorption_at_589_nm_per_μm": 0, "efficiency_of_an_ideal_solar_cell_0.5_μm_thick_by_direct_absorption_percent": 5.3}, "structure": {"cell": {"a": 5.62, "c": 5.409}, "sites": [["Cs", "2e", 0, 0.5, 0.5], ["Rb", "1a", 0, 0, 0], ["Se", "1c", 0.5, 0.5, 0], ["F", "1b", 0, 0, 0.5]], "relaxed_in": "r²SCAN+rVV10", "starting_structure": "a calculated one from the Alexandria database"}, "ground_state": {"method": "r²SCAN+rVV10", "program": "dft", "energy_above_hull_meV_per_atom": 27, "magnetic_order": "none"}, "notes_on_the_results": {"notes": ["Every transition is moved up by 0.40 eV, which makes the least direct gap 2.76 eV, as in HSE06. That is also its band gap.", "The transition across r²SCAN+rVV10's least direct gap, at Γ, is weak: its Kane energy 2|p|²/m is 0.27 eV, as a mean over polarisations (0.00 across c and 0.82 along c). The first transition at that point whose mean Kane energy is 1 eV or more lies 0.14 eV higher.", "Some polarisation reaches 1 per μm at 2.91 eV, and at 3.45 eV all of them do, a spread of 0.54 eV. By axis, it is first reached at 2.91 eV across c and 3.45 eV along c.", "Up to 10 eV, the mean ε₂, smoothed by 0.1 eV, has peaks of 5.9 at 5.0 eV and 2.1 at 8.2 eV.", "Sunlight (AM1.5G) offers 3.5 mA/cm² above the band gap of 2.76 eV, of which a film 500 nm thick on a mirror, with no reflection at its front, absorbs 2.4. With only the radiative loss of a perfect absorber with that gap, a film's efficiency would be 5.3%.", "Spin–orbit coupling, which is left out, narrows the band gap by 0.07 eV, and may move the onsets by as much. The Abbe number would be lower, with the edge so near to blue light."]}, "run_times": {"this_property": ["HSE06 single point with band energies (5 atoms, 54 k-points, bands at 2 k-points): 10 s on 16 vCPUs (Intel Xeon).", "r²SCAN+rVV10 single point with independent-particle optics (5 atoms, 5×5×5 k-mesh, 55 bands, k·p interpolation between the k-points): 32 s on 4 vCPUs (Intel Xeon).", "r²SCAN+rVV10 single point with independent-particle optics (5 atoms, 5×5×5 k-mesh, 1 k-point for the optics, 11 empty bands): 13 s on 4 vCPUs (Intel Xeon).", "Together these used 5.7 vCPU-minutes."]}}